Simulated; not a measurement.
{"step": "cyclo[CCCH2CHCHCHCH2CH]* + O* → cyclo[CCCH2CHCHCCH2CH]* + OH*", "face": "Rh(211)", "about": "Part of a network of reactions for the thermal atomic layer deposition of Rh on itself. The slab was cut from the crystal at rev-vdW-DF2's lattice (a = 3.811 Å), and is 8.4 Å thick, with its lowest 50% of atoms held. It has (111) terraces three atoms wide, between (100) steps. In rev-vdW-DF2's tests of this slab with Cl, CO and an adatom, a finer k-mesh than the energies' moved an energy of adsorption by up to 0.02 eV (1.3%), a wider cell (where the site was the same) by 0.006 eV (0.4%), and more held layers by 0.03 eV (1.7%), where the percentages are of those energies' mean size. The clean slab has no moment in rev-vdW-DF2, but r²SCAN+rVV10 has a magnetic state that is 2 meV an atom lower, which isn't used.", "method": "Plane-wave PAW DFT in our DFT code. rev-vdW-DF2 made the structures and vibrations, from starts that learned potentials proposed, and r²SCAN+rVV10, optB88-vdW and RPBE are single points on those structures. optB88-vdW is close kin to rev-vdW-DF2, so their agreement shows little, and RPBE has no dispersion, so it binds large fragments too weakly. A star marks what is adsorbed. Each fragment is alone in its cell on a clean face, where a film that grows is crowded and rough. Energies are electronic, with no zero-point energy unless they say so. The slab is Rh72, with its lowest 36 atoms held, in a cell of 1.07 nm² by 25 Å, with a dipole correction. Its k-mesh is 2×2 shifted for structures and 3×3 for energies, which are extrapolated from a Gaussian smearing of 0.2 eV. Each energy had a search for lower electronic states. rev-vdW-DF2's also tested for a magnet, and the other methods have spin only where it found one. Wavenumbers are with the slab held still, so by the reduced mass the stretch of a bond to one of its atoms is too low, by up to about half where that atom is much the lighter. Reactants and products are each at their lowest found, and apart, from runs that aren't among those timed here. Atoms count as bonded within 1.22 times the sum of their covalent radii plus 0.1 Å, and hollows of different stacking aren't told apart.", "search": "The learned potential PET-MAD began 18 scans and 40 guesses with the bonds half made, and refined the lowest, which it also tried at 24 other places. Another learned potential climbed from 32 copies of the lowest tops. DFT tried 4 of the lowest paths, and a lower one may exist. Moves between sites and conformers are taken to be faster than the step. One calculator jumped between all these structures, which is the likely cause of any warning on its trajectory's energy.", "known_errors": ["Against 15 barriers of small molecules on Ru, Rh, Ir and NiAl, derived from measurements (three are those of functionals that match molecular beams, one of them RPBE), the mean absolute error was 0.41 eV (46% of the mean size) in rev-vdW-DF2, 0.50 (55%) in r²SCAN+rVV10, 0.35 (39%) in optB88-vdW and 0.16 (18%) in RPBE. On average rev-vdW-DF2 put the 7 from the gas 0.56 eV (77%) too low, the 5 splittings on the surface 0.29 eV (31%) too low and the 3 recombinations 0.28 eV (22%) too high. In rev-vdW-DF2, 29 differences between them of over 0.2 eV (0.87 on average) were 58% off, and 86% had the right sign. So rev-vdW-DF2 missed our pass mark (0.2 eV and 25%, with differences under 50% off and 85% right in sign). RPBE met it. Trends between faces are barely tested. No measured case had a halogen, a precursor or a large ligand, or was on Mo or a silicide.", "A random 162 steps were searched again on PET-MAD alone, about three times as hard and from another seed. In rev-vdW-DF2 its top was over 0.1 eV lower (about 14% of a typical barrier) in 24, and that much higher in 11. Only 10 of the lower ones were converged saddles that lead to the products, and those were at most 0.5 eV lower.", "As a test of the program alone, VASP made r²SCAN+rVV10 single points on the same structures for 1099 steps of smaller fragments without spin. Its barriers differed from our DFT code's by a mean 0.004 eV (0.6% of their mean size), and by at most 0.03."], "outcome": "The top is a saddle that was converged on DFT's forces, with a negative curvature along its mode. DFT relaxations from its two sides gave the structures before and after it. Those could stop at 0.05 eV/Å, so either may be a shelf and no true minimum.", "top_above_the_reactants_eV": {"rev-vdW-DF2": 2.01, "r²SCAN+rVV10": 2.07, "optB88-vdW": 2.07, "RPBE": 2.19, "range": "0.18 eV, 9% of their mean size (0.06 eV without RPBE)"}, "reaction_energy_eV": {"rev-vdW-DF2": 0.25, "r²SCAN+rVV10": 0.2, "optB88-vdW": 0.35, "RPBE": 0.63, "range": "0.43 eV, 120% of their mean size (0.15 eV without RPBE)", "signs": "agree"}, "rates": {"about": "By transition-state theory, at kT/h over the highest in free energy of the top and the two sides, with no tunnelling, diffusion or count of equivalent paths. Where two fragments meet, a constant is per site, and is to be multiplied by both coverages. The adsorbate's atoms vibrate harmonically on a rigid slab, with imaginary modes and those under 50 cm⁻¹ raised to that, which understates the entropy of what is loosely bound.", "°C": [200, 300, 400], "forward": {"rev-vdW-DF2_zero_point_change_to_the_top_eV": -0.17, "rev-vdW-DF2_prefactor_over_the_top_at_300_°C_per_s": "4.9e+12", "log10_rate_constant_per_s": {"rev-vdW-DF2": [-7.0, -3.5, -1.0], "r²SCAN+rVV10": [-7.6, -4.0, -1.5], "optB88-vdW": [-7.6, -4.0, -1.5], "RPBE": [-8.9, -5.1, -2.4], "range": [1.9, 1.6, 1.4], "range_without_RPBE": [0.6, 0.5, 0.5]}}, "backward": {"rev-vdW-DF2_zero_point_change_to_the_top_eV": -0.07, "rev-vdW-DF2_prefactor_over_the_top_at_300_°C_per_s": "4.5e+12", "log10_rate_constant_per_s": {"rev-vdW-DF2": [-5.4, -2.3, 0.0], "r²SCAN+rVV10": [-6.6, -3.2, -0.8], "optB88-vdW": [-4.9, -1.8, 0.3], "RPBE": [-3.3, -0.5, 1.5], "range": [3.3, 2.7, 2.3], "range_without_RPBE": [1.7, 1.4, 1.1]}}}, "in_rev-vdW-DF2": {"apart": {"cyclo[CCCH2CHCHCHCH2CH]*": "C to 2 Rh (×2); C to 1 Rh (×4)", "O*": "O to 2 Rh", "cyclo[CCCH2CHCHCCH2CH]*": "C to 2 Rh (×3); C to 1 Rh (×3)", "OH*": "O to 2 Rh"}, "along_the_path": {"before": {"eV_against_the_top_on_the_structures_mesh": -1.76, "parting_C10–H11_Å": 1.09, "forming_H11–O17_Å": 2.4, "bonded": "C to 3 Rh; C to 2 Rh; C to 1 Rh (×4); O to 3 Rh"}, "top": {"eV_against_the_top_on_the_structures_mesh": 0.0, "parting_C10–H11_Å": 1.48, "forming_H11–O17_Å": 1.22, "bonded": "C to 3 Rh; C to 2 Rh; C to 1 Rh (×4); O to 2 Rh"}, "after": {"eV_against_the_top_on_the_structures_mesh": -0.39, "parting_C10–H11_Å": 2.33, "forming_H11–O17_Å": 0.99, "bonded": "C to 3 Rh; C to 2 Rh; C to 1 Rh (×4); O to 2 Rh"}}, "at_the_top": {"bonds_to_the_slab_Å": {"C1–Rh(s)": [2.03, 2.21, 2.48], "C2–Rh(s)": [2.06, 2.13], "C6–Rh(s)": [2.16], "C8–Rh(s)": [2.14], "C10–Rh(s)": [2.06], "C15–Rh(s)": [2.12], "O17–Rh(s)": [2.02, 2.07]}, "own_bonds_Å": {"C1–C2": 1.42, "C2–C3": 1.52, "C3–C6": 1.53, "C6–C8": 1.44, "C8–C10": 1.46, "C10–C12": 1.52, "C1–C15": 1.44, "C12–C15": 1.53, "H11–O17": 1.22}, "bader_charge_e": -1.03, "bader_charges_e": {"C1": -0.22, "C2": -0.18, "C3": 0.06, "C6": -0.1, "C8": -0.1, "C10": -0.25, "C12": 0.05, "C15": -0.07, "O17": -0.87}, "work_function_eV": {"clean": 5.15, "with_it": 4.52}, "d_band_centre_of_the_bonded_atoms_when_clean_eV": -1.79, "largest_move_of_a_slab_atom_Å": 0.28, "wavenumbers_cm-1": "1573i 108 149 168 251 272 280 283 298 351 366 387 415 435 468 489 570 580 669 682 729 774 804 838 843 877 941 952 990 1056 1064 1114 1156 1179 1198 1227 1240 1276 1306 1337 1360 1367 1399 1426 2890 2906 2952 2969 2979 2993 3005", "structure_Å": "C1 0.00 0.00 0.52; C2 1.26 -0.65 0.56; C3 1.77 -1.36 1.80; H4 2.85 -1.55 1.71; H5 1.63 -0.72 2.69; C6 1.09 -2.73 1.99; H7 1.77 -3.50 2.39; C8 -0.31 -3.01 2.12; H9 -0.57 -4.03 2.43; C10 -1.40 -2.05 2.03; H11 -2.62 -2.78 1.60; C12 -1.23 -0.69 2.69; H13 -2.16 -0.39 3.21; H14 -0.41 -0.65 3.43; C15 -1.06 0.21 1.47; H16 -1.60 1.17 1.44; O17 -3.37 -3.46 0.93; Rh(s) -0.44 0.29 -1.44; Rh(s) 1.99 1.04 -0.52; Rh(s) -1.75 -1.30 0.14; Rh(s) 1.67 -1.47 -1.29; Rh(s) 0.27 -3.27 0.07; Rh(s) -4.23 -2.36 -0.60; Rh(s) -2.24 -4.07 -0.63"}}, "run_times": ["a search for a fragment's poses with the learned potential PET-MAD (88 atoms): 801 s on 16 vCPUs (AMD EPYC).", "a search for a step's saddles with the learned potential PET-MAD (89 atoms): 1,783 s on 16 vCPUs (Intel Xeon).", "rev-vdW-DF2 search for a saddle and its ends in our DFT code, with the learned potential PET-MAD choosing the steps, 2 runs (89 atoms): 491 to 978 s each on 16 vCPUs (AMD EPYC).", "rev-vdW-DF2 relaxation of a slab in our DFT code (72 atoms): 34 s on 16 vCPUs (AMD EPYC).", "rev-vdW-DF2 single point on a slab in our DFT code, with a search for lower electronic states, 3 runs (72 to 89 atoms): 25 to 363 s each on 16 vCPUs (AMD EPYC).", "r²SCAN+rVV10 single point on a slab in our DFT code, with a search for lower electronic states, 2 runs (72 to 89 atoms): 122 to 241 s each on 16 vCPUs (AMD EPYC).", "optB88-vdW single point on a slab in our DFT code, with a search for lower electronic states, 2 runs (72 to 89 atoms): 38 to 135 s each on 16 vCPUs (AMD EPYC, Intel Xeon).", "RPBE single point on a slab in our DFT code, with a search for lower electronic states, 2 runs (72 to 89 atoms): 29 to 42 s each on 16 vCPUs (AMD EPYC).", "searches for saddles and their ends with a learned potential, and not DFT (89 atoms): 31 s on one shared H100.", "rev-vdW-DF2 force constants of an adsorbate by finite differences in our DFT code, 3 runs (89 atoms): 614 to 1,208 s each on 16 vCPUs (AMD EPYC, Intel Xeon)."]}